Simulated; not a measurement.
{"formula": "RbAlUS4", "space_group": "P-1", "property": "magnetic ground state among collinear orders", "method": {"name": "r²SCAN+rVV10", "program": "dft", "known_error": "On compounds of Ce, Yb and the actinides in our tests, it told rightly whether a magnet has a net moment or is an antiferromagnet in 29 of 41, and gave moments to 30 of 43 that have no magnetic order. Its competing phases and elements may have used any of our builds. Put on one zero, their energies agreed within 0.13 meV per atom in nine of ten, but about one magnetic run in fifty ended in another state."}, "notes": ["The moments are spins alone, and a site's is that within a sphere whose radius is about 0.4 of its atom's shortest bond.", "A label such as S2 counts that element's sites, in the structure's order.", "The values with spin–orbit coupling rest on a further run, with no atom moved and the spins started along c. All the others leave it out. A small change in an actinide's spin doesn't show that the coupling matters little.", "A partly filled 5f shell has several states in r²SCAN, and a calculation can end in one that is up to 0.1 eV per atom above the lowest, with another gap and another ranking of the magnetic orders. An order of the 5f electrons can distort a crystal far more here than it really does: in our tests it strained a cubic one by 3.5%.", "The moments on uranium are the spins alone, without the orbital moment, which opposes the spin and is usually as large or larger. The real moments on uranium, and their order, may be quite different, or they may vanish.", "r²SCAN puts the filled 5f levels of uranium too high and the empty ones too low, so the real gap may be much wider than r²SCAN's."], "caution": "Some of these results are doubtful; see the notes after them.", "structure": {"cell": {"a": 6.587, "b": 6.677, "c": 8.904, "alpha": 88.46, "beta": 71.16, "gamma": 81.81}, "sites": [["Rb", "2i", 0.2459, 0.2529, 0.0551], ["Al", "2i", 0.2673, 0.7494, 0.3323], ["U", "2i", 0.2675, 0.2931, 0.5547], ["S", "2i", 0.0492, 0.7134, 0.5801], ["S", "2i", 0.0596, 0.766, 0.1788], ["S", "2i", 0.4749, 0.5223, 0.7112], ["S", "2i", 0.478, 0.9888, 0.312]], "relaxed_in": "r²SCAN+rVV10", "starting_structure": "a calculated one from the Alexandria database"}, "values": {"magnetic_order": "ferromagnetic", "kind_of_order_is_decided_in_this_method": false, "net_moment_μB_per_formula_unit": 2.0, "magnetisation_T": 0.13, "site_moments_μB": {"U": 1.92, "S2": -0.03, "S3": -0.03}, "with_spin_orbit": {"sizes_of_spin_moments_μB": {"U": 1.81}, "net_spin_moment_μB_per_formula_unit": 1.9}, "without_it_on_the_same_k_points": {"sizes_of_spin_moments_μB": {"U": 1.92}, "net_spin_moment_μB_per_formula_unit": 2.0}, "list_of_orders_from_another_structure_or_filling": [{"order": "spins opposed in half of the U–U pairs at 4.38 Å, none at 6.49 Å and all at 6.61 Å", "energy_meV_per_magnetic_atom": -52}, {"order": "spins opposed in half of the U–U pairs at 4.38 Å, all at 6.49 Å and all at 6.61 Å", "energy_meV_per_magnetic_atom": -51}, {"order": "spins opposed in all of the U–U pairs at 4.38 Å, all at 6.49 Å and none at 6.61 Å", "energy_meV_per_magnetic_atom": -48}, {"order": "spins opposed in all of the U–U pairs at 4.38 Å, none at 6.49 Å and none at 6.61 Å", "energy_meV_per_magnetic_atom": -46}, {"order": "parallel spins", "energy_meV_per_magnetic_atom": 0}]}, "ground_state": {"method": "r²SCAN+rVV10", "program": "dft", "energy_above_hull_meV_per_atom": 39}, "notes_on_the_results": {"notes": ["By their coarse meshes of k-points, the list's energies can be several meV off.", "The crystal's relaxation began in space group P2_1/m with 14 atoms in the primitive cell, and didn't keep that symmetry.", "The magnetic order is undecided, since an order that lay near or below parallel spins in rougher runs has no final run on this structure. The values are for the lowest that has one.", "This is the lowest state found from 11 collinear starts. The list's distances and energies, per U, are from rougher runs with fewer k-points, on the structure to which parallel spins first relaxed. With the two compared states relaxed and with the full k-points, the best other state lies 3.7 meV per U higher. The list leaves out further states, from −31 up. In the list, the state at 0 is a metal.", "Parallel spins gain 134 meV per U by a distortion that changes the crystal's symmetry, to which an opposed order led. Much of that gain may come from another filling of the f orbitals, and not from the atoms' moves.", "Another order, which lay 51 meV per U below parallel spins in the rougher runs, has no final run on this state's structure. So their lead may be smaller.", "The list is from before parallel spins gained 134 meV per U, so its differences hold much of that gain, and aren't couplings of the spins."]}}